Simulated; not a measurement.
{"formula": "SrGaAlTe4", "space_group": "P4/nbm", "property": "Seebeck coefficient against doping and temperature", "of": {"carriers": "electrons"}, "method": {"name": "Boltzmann equation at a constant relaxation time, on r²SCAN's bands with spin–orbit coupling and without rVV10", "program": "The DFT code and BoltzTraP2 26.3.1", "known_error": "In our only tests with gaps over 1 eV in r²SCAN, on three oxides and TiCoSb, whose gaps reach 2.2 eV, it fell short of all 14 measured coefficients, typically by a third. Our checks add no k-points between the lines that a note describes, so a value can occasionally be off by several times what they show, above all where many bands cross near an edge, as in a supercell."}, "notes": ["Each mass is that of one parabolic band with as many electrons and the same conductivity or Seebeck coefficient.", "The values without an axis are for grains of all orientations side by side.", "While one sign of carrier conducts, the coefficient depends on how the relaxation time changes with energy, and not on its length. The second set of values has scattering in proportion to the density of states, which in doped crystals missed measurements by more, nearly always falling short, and sometimes had the wrong sign.", "Doping only moves the Fermi level in the static crystal's bands, which is crude at 10²¹ per cm³. Phonon drag and polarons are left out, and whether the crystal can be so doped or so heated isn't calculated.", "The remaining notes are on the crystal's structure and ground state.", "Without spin–orbit coupling, a narrow gap in r²SCAN+rVV10 of a compound of Sb, Te, Hg or Tl can be too wide as well as too narrow.", "With spin–orbit coupling a gap in r²SCAN+rVV10 is usually too narrow, so it needn't be nearer the real one than the gap without."], "caution": "Some of these results are doubtful; see the notes after them.", "structure": {"origin_choice": 2, "cell": {"a": 8.263, "c": 6.711}, "sites": [["Sr", "2a", 0.25, 0.25, 0], ["Ga", "2c", 0.75, 0.25, 0], ["Al", "2d", 0.75, 0.25, 0.5], ["Te", "8m", 0.076, 0.924, 0.2503]], "relaxed_in": "r²SCAN+rVV10", "starting_structure": "a calculated one, made by putting other elements into a structure from the Materials Project or the Crystallography Open Database and relaxing it with the learned potential PET-OMat"}, "values": {"net_doping_per_cm3": [1e+18, 1e+19, 1e+20, 1e+21], "seebeck_coefficient_microvolt_per_K": {"300 K": [-324, -144, -39, null], "600 K": [-415, -224, -79, null], "900 K": [-470, -280, -124, null]}, "seebeck_coefficient_with_scattering_by_density_of_states_microvolt_per_K": {"300 K": [-279, -106, -18, null], "600 K": [-364, -176, -35, null], "900 K": [-413, -220, -54, null]}, "seebeck_coefficient_by_axis_microvolt_per_K": {"a": {"300 K": [-324, -144, -39, null], "600 K": [-414, -223, -78, null], "900 K": [-468, -278, -119, null]}, "c": {"300 K": [-325, -145, -39, null], "600 K": [-415, -224, -81, null], "900 K": [-472, -284, -133, null]}}, "conductivity_over_relaxation_time_1e18_per_ohm_m_s": {"300 K": [0.1, 1.0, 8.7, null], "600 K": [0.098, 0.96, 8.5, null], "900 K": [0.093, 0.91, 8.0, null]}, "conductivity_over_relaxation_time_by_axis_1e18_per_ohm_m_s": {"a": {"300 K": [0.097, 0.95, 8.1, null], "600 K": [0.092, 0.9, 7.9, null], "900 K": [0.087, 0.85, 7.4, null]}, "c": {"300 K": [0.11, 1.1, 9.8, null], "600 K": [0.11, 1.1, 9.5, null], "900 K": [0.1, 1.0, 9.2, null]}}, "undoped_seebeck_coefficient_microvolt_per_K": {"600 K": -436, "900 K": -326}, "undoped_seebeck_coefficient_with_scattering_by_density_of_states_microvolt_per_K": {"600 K": -857, "900 K": -586}, "undoped_seebeck_coefficient_by_axis_microvolt_per_K": {"a": {"600 K": -521, "900 K": -366}, "c": {"600 K": -313, "900 K": -266}}, "undoped_conductivity_over_relaxation_time_1e18_per_ohm_m_s": {"600 K": 0.00021, "900 K": 0.011}, "undoped_conductivity_over_relaxation_time_by_axis_1e18_per_ohm_m_s": {"a": {"600 K": 0.00018, "900 K": 0.0097}, "c": {"600 K": 0.00025, "900 K": 0.013}}, "undoped_carriers_of_each_sign_per_cm3": {"600 K": 1600000000000000.0, "900 K": 9e+16}, "fermi_level_above_the_conduction_band_bottom_eV": {"300 K": [-0.03, 0.05, 0.27, null], "600 K": [-0.12, 0.02, 0.26, null], "900 K": [-0.23, -0.04, 0.23, null]}, "conductivity_mass_in_electron_masses": {"300 K": [0.27, 0.28, 0.32, null], "600 K": [0.29, 0.29, 0.33, null], "900 K": [0.31, 0.31, 0.35, null]}, "seebeck_mass_in_electron_masses": {"300 K": [0.27, 0.27, 0.28, null], "600 K": [0.27, 0.27, 0.3, null], "900 K": [0.29, 0.29, 0.34, null]}, "highest_power_factor_over_relaxation_time_1e10_W_per_m_K2_s": {"300 K": 2.9, "600 K": 12, "900 K": 22}, "doping_at_that_power_factor_per_cm3": {"300 K": 3e+20, "600 K": 4e+20, "900 K": 4e+20}, "seebeck_coefficient_at_that_power_factor_microvolt_per_K": {"300 K": -36, "600 K": -68, "900 K": -91}, "with_a_coefficient_of_at_least_100_microvolt_per_K": {"highest_power_factor_over_relaxation_time_1e10_W_per_m_K2_s": {"300 K": 2.1, "600 K": 5.8, "900 K": 17}, "doping_at_that_power_factor_per_cm3": {"300 K": 1e+19, "600 K": 4e+19, "900 K": 2e+20}, "seebeck_coefficient_at_that_power_factor_microvolt_per_K": {"300 K": -134, "600 K": -133, "900 K": -100}}, "gap_of_these_bands_eV": 1.03}, "ground_state": {"method": "r²SCAN+rVV10", "program": "dft", "energy_above_hull_meV_per_atom": 1, "magnetic_order": "none"}, "notes_on_the_results": {"notes": ["The bands have a gap of 1.03 eV, against a gap of 1.22 eV without spin–orbit coupling.", "Within 0.3 eV of their bottom, the conduction bands have minima at Γ (one valley).", "The sums count the calculated bands' states within 1.2 eV of the band edges, with BoltzTraP2's limit on the Fermi function's argument (fd._FD_XMAX) set to 60. For the second set, our script finds the mean squared velocity at each energy in bins of 0.005 meV, on up to eight randomly shifted k-meshes.", "BoltzTraP2 interpolated the bands from 268 k-points that symmetry leaves distinct, and misses further points near the edges by about 1 meV. The crystal's lattice planes lie up to 8.3 Å apart, so each k-point near a band edge was put on a line of 16 across the zone, at right angles to those planes. As a check, the sums were repeated with lines of half as many, with other random shifts. That changes the given tables of Seebeck coefficients and conductivities by 1% or less, with a coefficient's size taken as at least 86 μV/K and at most 500.", "The undoped values hang on the gap, and the coefficient above all on the assumption that electrons and holes have the same relaxation time. At 600 and 900 K they hold only for a perfect crystal, since a real one's defects can outnumber so few carriers. At 300 K so few carriers cross the gap that they aren't given.", "A null Seebeck coefficient at one doping is where the Fermi level would lie over 0.5 eV beyond the gap, which wasn't calculated.", "The highest power factor is sought among the dopings of 10¹⁷ to 10²¹ per cm³ that give the coefficient the carriers' own sign, and leave the Fermi level within 0.5 eV of the gap. At 300, 600 and 900 K it is still rising at one of those limits. At 300, 600 and 900 K its coefficient is under 100 μV/K in size, so the carriers' own conduction of heat would leave a poor thermoelectric."]}, "run_times": {"this_property": ["r²SCAN single point, 2 runs (14 atoms): 9 s (24 k-points) and 22 s (96 k-points) on 4 vCPUs (AMD EPYC).", "r²SCAN single point with band energies (14 atoms, 24 k-points, bands at 35 k-points): 11 s on 16 vCPUs (AMD EPYC).", "r²SCAN single point with band energies, 2 runs (14 atoms, 24 k-points): 14 s (bands at 18 k-points) and 18 s (bands at 8 k-points) on 4 vCPUs (AMD EPYC).", "r²SCAN+SOC single point with band energies, 3 runs (14 atoms, 24 k-points): from 17 s (bands at 18 k-points) to 45 s (bands at 72 k-points) on 16 vCPUs (AMD EPYC), summing to 94 s.", "r²SCAN+SOC single point with band energies (14 atoms, 24 k-points, bands at 162 k-points): 4.3 min on 16 vCPUs (Intel Xeon).", "BoltzTraP2, band interpolation and Boltzmann transport, 2 runs (14 atoms, 9 bands): 6 s (268 irreducible k-points) and 7 s (198 irreducible k-points) on 4 vCPUs (AMD EPYC).", "BoltzTraP2, band interpolation and search for valleys (14 atoms, 9 bands, 112 irreducible k-points): 2 s on 4 vCPUs (AMD EPYC).", "Together these used 1.7 vCPU-hours."]}}